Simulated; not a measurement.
{"what": "Modifying a surface, as before an etch: S replaced by F, on a monolayer of WS₂", "coverage": "16 exchanges in the cell, which is 11.5 per nm², or 1 for each (1×1) cell of the unreconstructed face", "series": "The coverage changes, through 2, 4, 8, 12 and 16 in the cell.", "method": "Plane-wave PAW DFT in our DFT code, with a smooth cutoff centred on 570 eV, a Γ-centred 3×3 mesh, a dipole correction, and Gaussian smearing of 0.02 eV, extrapolated to zero. Slabs and gases were relaxed in r²SCAN+rVV10. RPBE, rev-vdW-DF2 and HSE06 are single points on the r²SCAN+rVV10 structures and lattice, and of those only rev-vdW-DF2 has dispersion. The cell keeps the untreated lattice, so a modified layer can be strained. Energies have no zero-point, thermal or spin–orbit terms, and none is a barrier. Each slab's energy had a search for lower electronic states, spin-polarised ones included (a lighter one in HSE06). Each gas is the lowest of a few shapes, in each functional's own lowest spin, which needn't be the measured ground state.", "starting_surface": "W₁₆S₃₂, over 139.3 Å². The sheet has the bulk crystal's lattice, and its lowest plane of atoms is held.", "search": "Basin hopping with short anneals, on the learned potential PET-MAD-S (1.6), which has no spin, tried 27,292 structures, with the added atoms on the surface, in its bonds and beneath it. The lowest structures on like materials were also tried here, first on a learned potential. The structure shown was missed by this coverage's own search, and made from the lowest on a material with other elements of the same groups. The surface's own atoms could move, but none was added or lost beyond the exchange, which fixes only the net composition. A structure didn't count if a molecule had come off, if two like added atoms had bonded, if one lay among the held atoms, or if it stood over 6 Å above the starting top. DFT calculated 17 of them and relaxed 6, with PET-MAD-S choosing the optimiser's steps. DFT ranked them without spin, apart from the few that had a search for lower states, and then tried 1 of the others again with spin. The lowest in this cell needn't be the real surface's form, nor one that it can reach.", "known_errors": "This surface's values haven't been checked against measurements. On elemental metals, r²SCAN+rVV10 overbound 14 measured adatoms by a mean 12% of their bonds (0.41 eV), and RPBE erred by 5%. Against nine measured enthalpies of reactions among main-group gases, the bare electronic energies were off by a mean 2% (0.16 eV) in r²SCAN+rVV10, 8% in RPBE, 5% in rev-vdW-DF2 and 2% in HSE06. Against four of tungsten's fluorides, which also lack spin–orbit coupling, r²SCAN+rVV10 overbound by a mean 7% (0.9 eV). Removal energies haven't been checked against measurements, and aren't etch rates. They can jump by several eV between coverages, with how well the hole heals. Of about 1,600 whose remaining atoms another calculation also reached, a fifth were over 10% lower with the rest in its lowest known form. RPBE's removal energies can be far below the others'. In one test each on Si, TiN and HfO₂, relaxing the slabs in RPBE at its own volume raised them by 1, 5 and 19% (up to 0.65 eV), which closed under a fifth of that difference. A second search, twice as hard and from another seed, ended over 0.05 eV a cell above or below the first in 3 of 78 plain overlayers, and in 33 of 76 rebuilt layers. Those 33 differed by a median 3% of the mean reaction energy (0.04 eV), and four by over 10%. On the same structures and one k-point, VASP differed from our DFT code by a mean 0.7% in both 173 reaction energies (0.01 eV) and 100 removal energies (0.03 eV).", "lowest_structure_in_r²SCAN+rVV10": "The added atoms lie on the surface, and break none of its back bonds. Its top atoms all lie about 1.7 Å to the side of the S atoms' starting places, and its shortest W–W distance is 2.68 Å, against 3.17 at first, so this is another phase of the sheet.", "reaction_energies_eV (negative is downhill)": [{"reaction": "S(surface) + HF(g) + 1/2 H₂(g) → F(surface) + H₂S(g)", "mean_from_the_starting_surface": {"r²SCAN+rVV10": 1.96, "RPBE": 1.86, "rev-vdW-DF2": 2.06, "HSE06": 2.1}, "methods_on_its_sign": "they agree", "mean_from_12_to_16_in_the_cell": {"r²SCAN+rVV10": 2.31, "RPBE": 2.02, "rev-vdW-DF2": 2.16}}, {"reaction": "S(surface) + 1/2 F₂(g) → F(surface) + 1/2 S₂(g)", "mean_from_the_starting_surface": {"r²SCAN+rVV10": -0.04, "RPBE": -0.07, "rev-vdW-DF2": 0.12, "HSE06": 0.13}, "methods_on_its_sign": "they disagree"}], "taking_off_an_atom": {"about": "The energy to take one atom of the surface into the gas, alone or with ligands from within 5 Å. PET-MAD-S ranked up to 12 unlike atoms that have enough within that reach, mostly with only their own and the nearest others, and DFT relaxed what the easiest of those left behind. That had no further search, so each value is an upper bound on its reaction's energy in this cell. A lone atom was taken from a modified site. Bonds and moves are net changes, since a like atom can drop into the hole. Only these products were tried.", "from_this_surface": [{"leaves_as": "WF₆(g)", "its_unpaired_electrons_in_r²SCAN+rVV10": 0, "energy_eV": {"r²SCAN+rVV10": 6.51, "RPBE": 3.37, "rev-vdW-DF2": 5.69, "HSE06": 5.64}, "methods_on_the_sign": "they agree", "bonds_cut": {"W–S": 3, "W–F": 19}, "net_bonds_gained_by_the_rest": {"W–F": -2}, "its_ligands": "It had 3 of its 6 ligands, but by the net change it left 2 of those behind, and took 5 from other atoms.", "atoms_tried": 5, "largest_move_of_the_rest_Å": 1.03, "doubts": ["Some of these results are doubtful; see the notes after them."], "notes_on_the_results": {"doubts": ["It has little or no gap in r²SCAN+rVV10, and the mesh was chosen for a slab with one."]}}], "from_the_starting_surface": [{"leaves_as": "S(g)", "its_unpaired_electrons_in_r²SCAN+rVV10": 2, "energy_eV": {"r²SCAN+rVV10": 6.28, "RPBE": 5.3, "rev-vdW-DF2": 6.19, "HSE06": 6.06}, "methods_on_the_sign": "they agree", "bonds_cut": {"W–S": 3}, "atoms_tried": 1, "largest_move_of_the_rest_Å": 0.06}]}, "the_modified_layer": {"about": "All in r²SCAN+rVV10, as means over each group. For the surface's own atoms, two numbers are the values before and after the modification. Bonds are judged by distance. A back bond joins two of the starting surface's atoms, other than H and terminal groups, and counts as broken once it's 25% longer or another atom has gone into it. ICOHP (more negative for a stronger covalent bond, and not a bond energy) and the bond order ICOBI come from our DFT code's own, still provisional projection, and compare only between bonds of the same elements. Bader's charges are left out where their basins are in doubt. Löwdin's depend on the projection, and show only trends.", "added_atoms": [{"atoms": "16 F, bonded to 3 W", "height_over_those_Å": 1.28, "Bader_charge_e": -0.75, "Löwdin_charge_e": -0.5, "F–W": {"length_Å": 2.271, "range_Å": [2.22, 2.34], "ICOHP_eV": -1.97, "ICOBI": 0.22}}], "lowest_and_highest_added_atom_over_the_starting_top_Å": [-0.61, 0.02], "mean_distance_to_the_nearest_like_added_atom_Å": {"F": 2.92}, "the_surface's_atoms": [{"atoms": "16 W, bonded to 3 F of the added atoms", "rise_Å": -0.02, "Bader_charge_e": [1.46, 1.43], "change_of_Löwdin_charge_e": 0.23, "back_bonds_an_atom": {"before": 6.0, "kept": 3.0, "lost_in_the_exchange": 3.0}, "kept_back_bonds": {"to": "S", "length_Å": [2.407, 2.402], "ICOHP_eV": [-3.75, -3.99], "ICOBI": [0.654, 0.747]}}], "broken_back_bonds_in_the_cell": 0}, "levels_eV": {"about": "The edges are the highest filled and lowest empty levels on the mesh, from the vacuum over the top face.", "edges": {"r²SCAN+rVV10": {"before": {"whole_slab": [-5.95, -3.98]}, "after": {"whole_slab": [-4.61, -3.67]}}, "HSE06": {"before": {"whole_slab": [-6.12, -3.79]}, "after": {"whole_slab": [-4.9, -3.44]}}}, "rise_of_the_vacuum_level_over_the_held_atoms'_potential": {"r²SCAN+rVV10": -0.66, "RPBE": -0.66, "rev-vdW-DF2": -0.56, "HSE06": -0.63}}, "other_structures": {"others_that_r²SCAN+rVV10_relaxed_to_within_0.01_to_0.2_eV_a_cell": 2, "some_with_other_sites_or_bonds (which needn't be the next lowest)": [{"r²SCAN+rVV10_energy_above_this_one_eV_a_cell": 0.35, "added_atoms": "13 F bonded to 3 W; 2 F bonded to 2 W; 1 F bonded to 1 W. Broken bonds of the surface's own: 0."}, {"r²SCAN+rVV10_energy_above_this_one_eV_a_cell": 0.5, "added_atoms": "9 F bonded to 3 W; 6 F bonded to 2 W; 1 F bonded to 1 W. Broken bonds of the surface's own: 1. New ones: 2."}]}, "structure": {"about": "Relaxed in r²SCAN+rVV10, in Cartesian Å, and without its 0 deepest atoms.", "cell": [[12.682, 0.0, 0.0], [-6.341, 10.983, 0.0], [0.0, 0.0, 23.0]], "added": ["F -0.13 7.29 5.15", "F 6.25 7.23 5.15", "F 9.42 1.74 5.15", "F 3.04 1.80 5.15", "F 1.89 9.91 4.91", "F -3.15 7.67 4.91", "F 5.06 4.42 4.91", "F 0.02 2.17 4.91", "F 3.10 7.35 4.72", "F 6.27 1.86 4.72", "F -1.59 4.51 4.72", "F -4.76 10.00 4.72", "F 7.97 4.60 4.53", "F 4.80 10.09 4.53", "F -1.55 10.10 4.52", "F 1.63 4.60 4.52"], "others": ["W -3.06 5.77 3.57", "W 0.30 10.94 3.57", "W 3.47 5.45 3.57", "W 0.11 0.28 3.56", "W 1.33 8.21 3.56", "W 7.77 8.03 3.56", "W 10.94 2.54 3.56", "W 4.50 2.71 3.56", "W 8.11 2.52 3.55", "W 4.94 8.02 3.55", "W -0.10 5.76 3.54", "W 3.07 0.27 3.54", "W 9.45 0.20 3.51", "W 6.28 5.69 3.51", "W -1.44 8.09 3.51", "W 1.73 2.59 3.51", "S 7.93 0.92 2.01", "S 7.93 6.41 2.01", "S 9.51 3.66 2.01", "S 6.34 3.66 2.01", "S 4.76 6.41 2.01", "S -1.58 6.41 2.01", "S 3.17 9.15 2.01", "S 0.00 9.15 2.01", "S 1.59 6.41 2.01", "S -3.17 9.15 2.01", "S 11.10 0.92 2.01", "S 6.34 9.15 2.01", "S 0.00 3.66 2.01", "S 3.17 3.66 2.01", "S 4.76 0.92 2.01", "S 1.59 0.92 2.00"]}, "beyond_DFT": {"method": "The RPA is exact exchange and the random-phase approximation's correlation on PBEsol's orbitals, in our DFT code, as single points without spin on the r²SCAN+rVV10 structures, and rSE adds renormalised single excitations. The slabs have one shifted k-point, or 2×2 where that needed a large correction, and 10 Å or more of vacuum, and the response a cutoff of 200 eV, with our DFT code's own corrections for the mesh and that cutoff. A 2×2 mesh moved three such energies by at most 2%, and six with large corrections by 1 to 22% (about 0.02 eV at most). 400 eV moved three on Si(100) by about 1%. These values haven't been checked against measurements.", "k_mesh": "1×1", "reaction": "S(surface) + HF(g) + 1/2 H₂(g) → F(surface) + H₂S(g)", "mean_from_the_starting_surface_eV": {"RPA": 2.18, "RPA+rSE": 1.78}}, "run_times": ["r²SCAN+rVV10 relaxation of the starting surface in our DFT code, with other functionals' single points (48 atoms): 1,010 s on 16 vCPUs (AMD EPYC 9755).", "r²SCAN+rVV10 relaxations of a gas in our DFT code, with other functionals' single points, 7 runs (1 to 7 atoms): 29 to 1,851 s each on 8 vCPUs (AMD EPYC).", "relaxations with the treatment undone, on the learned potential PET-MAD-S (1.6): 60 s on 16 vCPUs (AMD EPYC 9755).", "r²SCAN+rVV10 relaxations of the surfaces that products leave behind, in our DFT code, with other functionals' single points, 2 runs (41 to 47 atoms): 1,300 to 7,843 s each on 16 vCPUs (AMD EPYC 9755, Intel Xeon 6975P-C).", "HSE06 single points in our DFT code, from r²SCAN+rVV10's states, 2 runs (41 to 47 atoms): 56 to 100 s each on one H100.", "basin hopping on the learned potential PET-MAD-S (1.6), 2 runs (48 atoms): 5,673 to 6,143 s each on 16 vCPUs (AMD EPYC 9755).", "r²SCAN+rVV10 relaxations of a coverage's candidates in our DFT code, with other functionals' single points, 3 runs (48 atoms): 1,694 to 8,000 s each on 16 vCPUs (AMD EPYC 9755).", "relaxations with a learned potential, and not DFT (48 atoms): 1 s on one shared H100.", "the RPA on PBEsol's orbitals, in our DFT code, 4 runs (2 to 48 atoms): 11 to 43 s each on one H100.", "the RPA on PBEsol's orbitals, in our DFT code (2 atoms): 10 s on one H200."]}